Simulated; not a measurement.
{"formula": "Ba2O", "space_group": "P4/nmm", "property": "surface energy and work function", "of": {"face": "(1 0 0)", "termination": "Ba2O, with Ba2O at 2.54 Å beneath it as cut"}, "method": {"name": "r²SCAN+rVV10 on a slab", "program": "dft", "known_error": "In our r²SCAN tests, work functions were 0.2 eV too low on average and up to 0.7 (37 faces of 16 crystals), and five elements' mean surface energies within 21% of measurement; compounds' are untested."}, "notes": ["The surface stress is rough: in our test on one face of a metal, it went from 0.8 to 1.9 N/m with the mesh and the thickness.", "Layers, chains or molecules can stay where the learned potential left them, with forces under the limit, so the outer atoms' moves are unsure.", "The cut breaks 4.1 Ba–O (2.68 Å) bonds per nm², for the two new faces together.", "The slab is bare and stoichiometric. A learned potential (PET-OMat) chose its cut and starting positions, from which r²SCAN+rVV10 relaxed it. A reconstruction may have been missed, and no other thickness was tried."], "caution": "Some of these results are doubtful; see the notes after them.", "values": {"surface_energy_J_per_m2": 0.36, "work_function_eV": 2.19, "tensile_surface_stress_averaged_over_directions_N_per_m": 0.8, "outer_atoms_move_out_from_slab_middle_A": {"Ba": 0.08, "O": -0.2}}, "structure": {"origin_choice": 2, "cell": {"a": 5.083, "c": 9.49}, "sites": [["Ba", "2a", 0.75, 0.25, 0], ["Ba", "2c", 0.25, 0.25, 0.3463], ["O", "2c", 0.25, 0.25, 0.0896]], "relaxed_in": "r²SCAN+rVV10", "starting_structure": "a calculated one from the Open Quantum Materials Database", "slab": {"atoms": 18, "thickness_A": 15.2, "surface_cell": {"a": 5.08, "b": 9.49, "gamma": 90.0}}}, "ground_state": {"method": "r²SCAN+rVV10", "program": "dft", "energy_above_hull_meV_per_atom": 52, "magnetic_order": "none"}, "notes_on_the_results": {"notes": ["Those differ slightly, which adds to the error of any difference between the runs, and can by itself fail a check.", "Another cut of this face gives 0.4 J/m².", "The remaining notes are on the crystal's structure and ground state.", "Another structure of this formula, one from our own calculations in space group Ibam, lies 30 meV per atom below the crystal."]}, "run_times": {"this_property": ["The learned potential PET-OMat, first guess at the structure, which DFT may not use (6 atoms): 10 s on 4 vCPUs (AMD EPYC).", "The learned potential PET-OMat, screening and relaxations of candidate slabs, 3 runs (at most 112 atoms): from 24 s (1 face) to 3.3 min (13 faces) on 16 vCPUs, summing to 4.4 min.", "r²SCAN+rVV10 relaxation in a fixed cell, 4 runs (cell with vacuum): from 14 s (12 atoms, 64 k-points, 5 steps) to 99 s (36 atoms, 16 k-points, 5 steps) on 16 vCPUs (AMD EPYC), summing to 3.2 min.", "r²SCAN+rVV10 single point, 6 runs: from 9 s (12 atoms, 121 k-points, cell with vacuum) to 58 s (36 atoms, 33 k-points, cell with vacuum) on 16 vCPUs (AMD EPYC), summing to 2.4 min.", "r²SCAN+rVV10 single point (6 atoms, 847 k-points): 15 s on 4 vCPUs (AMD EPYC).", "r²SCAN+rVV10 single point with band energies (12 atoms, 121 k-points, bands at 17 k-points, cell with vacuum): 13 s on 16 vCPUs (AMD EPYC).", "r²SCAN+rVV10 single point (18 atoms, 66 k-points, cell with vacuum): 59 s on 16 vCPUs (AMD EPYC).", "Together these used 3.0 vCPU-hours.", "These runs were for 4 cuts of its faces together."]}}